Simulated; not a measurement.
{"formula": "NaAsSe2", "space_group": "Pbca", "property": "the gap, split-off energies, and Rashba and valley splittings of an insulator", "method": {"name": "a study of the band edges with spin–orbit coupling, starting from the crystal as relaxed in r²SCAN+rVV10", "program": "dft", "settings": {"functional": "r2SCAN"}, "run_in": "r²SCAN with spin–orbit coupling", "as_run": ["The DFT code calculated the crystal again in r²SCAN with spin–orbit coupling, self-consistently and with no atom moved."], "in_general": "The DFT code finds the band edges self-consistently with spin–orbit coupling, on the ground state's structure. A Rashba or other linear coefficient is half the slope at which the spins' branches part, from where time reversal joins them. In r²SCAN, split-off energies lie typically 5% under the measurements in Carrier and Wei (arXiv:cond-mat/0403409). One giant Rashba splitting matches Sakano's photoemission (arXiv:1205.3005). The gaps are too narrow. The DFT code gives the levels and spins. Our own scripts take their differences and slopes, and take the crystal field out of a split-off energy by Hopfield's model."}, "notes": ["The DFT code calculated the crystal again in r²SCAN with spin–orbit coupling, self-consistently and with no atom moved.", "The crystal has an inversion, which with time reversal keeps every level twofold, so no band's spins are split."], "values": {"band_gap_with_spin–orbit_coupling_in_r²SCAN_in_eV": 1.25, "split-off_energy_of_the_valence_edge_in_r²SCAN_in_eV": null, "spin_splitting_at_the_valence_edge_in_r²SCAN_in_meV": 0, "linear_coefficient_of_the_valence_edge's_spin_splitting_in_r²SCAN_in_eV_Å": 0, "share_of_Rashba's_pattern_in_the_valence_edge's_spins_in_r²SCAN_in_%": 0, "share_of_the_valence_edge's_spins_on_one_axis_in_r²SCAN_in_%": null, "overall_share_of_the_valence_edge's_spins_on_one_axis_in_r²SCAN_in_%": null, "split-off_energy_of_the_conduction_edge_in_r²SCAN_in_eV": null, "spin_splitting_at_the_conduction_edge_in_r²SCAN_in_meV": 0, "linear_coefficient_of_the_conduction_edge's_spin_splitting_in_r²SCAN_in_eV_Å": 0, "share_of_Rashba's_pattern_in_the_conduction_edge's_spins_in_r²SCAN_in_%": 0, "share_of_the_conduction_edge's_spins_on_one_axis_in_r²SCAN_in_%": null, "overall_share_of_the_conduction_edge's_spins_on_one_axis_in_r²SCAN_in_%": null, "valley_splitting_of_the_valence_edge_in_r²SCAN_in_meV": 0}, "structure": {"cell": {"a": 5.81, "b": 24.042, "c": 11.817}, "sites": [["Na", "8c", 0.2171, 0.2509, 0.1239], ["Na", "8c", 0.2384, 0.4985, 0.6248], ["As", "8c", 0.2083, 0.6089, 0.8548], ["As", "8c", 0.242, 0.142, 0.3547], ["Se", "8c", 0.1643, 0.1253, 0.1518], ["Se", "8c", 0.2168, 0.238, 0.3737], ["Se", "8c", 0.2147, 0.1249, 0.6517], ["Se", "8c", 0.2384, 0.513, 0.8745]], "relaxed_in": "r²SCAN+rVV10", "starting_structure": "a measured one from the Crystallography Open Database"}, "notes_on_the_results": {"notes": ["Band gap with the coupling: 1.25 eV, direct, at Γ, against 1.28 eV without it.", "Without the coupling, neither edge is a threefold level that lies clear of the other bands, so no split-off energy is given."]}, "run_times": {"this_calculation": ["r²SCAN single point, 2 runs (64 atoms): 23 s (8 k-points) and 46 s (30 k-points) on 16 vCPUs (AMD EPYC).", "r²SCAN single point with band energies, 3 runs (64 atoms, 8 k-points): from 51 s (bands at 23 k-points) to 3.9 min (bands at 31 k-points) on 16 vCPUs, summing to 6.2 min.", "r²SCAN+SOC single point with band energies (64 atoms, 8 k-points, with a search for the band edges over many further k-points): 3.7 min on 16 vCPUs (AMD EPYC).", "Together these used 3.0 vCPU-hours."]}}